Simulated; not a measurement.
{"material": "amorphous Ge₂₈Sb₁₆Te₂₉Se₂₇", "nominal_atomic_percent": {"Ge": 28.0, "Sb": 16.0, "Se": 27.0, "Te": 29.0}, "how_its_cells_were_made": "A learned potential (a NEP) cooled 6 melts of about 100 atoms (starting temperature 1200 K) at 0.7 K/ps, under 0.3 GPa, and another, PET-MAD, annealed them. VASP, in r²SCAN+rVV10 without spin, then relaxed each glass's atoms and volume at 0 K. The melts were cooled under a load, which was chosen to bring six trial glasses near their measured densities. So fast a quench leaves more disorder than a real glass has, and the composition may really crystallise or unmix.", "cell": "Number 6 of 6. One cell's values scatter about the glass's.", "atoms_in_the_cell": {"Ge": 28, "Sb": 16, "Se": 27, "Te": 29}, "structure": {"method": "A learned potential's quench, last relaxed in r²SCAN+rVV10 by our DFT code.", "cubic_cell_side_angstrom": 14.531, "positions_angstrom": {"Ge": [[8.59, 11.05, 12.23], [3.01, 14.21, 7.9], [3.1, 5.33, 2.52], [9.47, 7.28, 12.04], [10.96, 11.65, 8.03], [7.21, 1.15, 6.29], [9.0, 13.21, 8.35], [0.68, 8.41, 11.34], [6.78, 6.76, 6.92], [14.01, 2.18, 2.39], [14.45, 13.22, 1.77], [5.92, 9.74, 5.49], [6.68, 12.49, 1.84], [6.94, 8.64, 14.33], [4.92, 4.16, 7.35], [1.58, 4.86, 10.06], [1.23, 12.42, 12.97], [3.15, 2.22, 13.05], [14.23, 5.52, 3.9], [0.45, 10.54, 7.8], [6.25, 5.4, 0.67], [5.03, 1.26, 9.79], [6.12, 1.96, 2.21], [9.94, 3.96, 3.56], [13.58, 12.7, 9.85], [0.91, 1.01, 10.48], [4.03, 10.47, 7.19], [6.47, 3.62, 13.39]], "Sb": [[3.34, 11.15, 1.56], [13.02, 10.11, 4.76], [3.36, 0.78, 3.63], [10.03, 0.53, 1.69], [0.15, 5.26, 14.36], [10.19, 13.17, 12.44], [14.47, 9.37, 0.6], [2.31, 7.79, 5.24], [12.21, 4.94, 10.36], [10.59, 11.02, 1.53], [9.17, 12.4, 5.11], [5.91, 9.53, 10.22], [8.8, 4.86, 7.26], [10.32, 5.41, 13.79], [12.74, 3.87, 6.3], [8.78, 0.31, 10.47]], "Se": [[14.21, 5.88, 8.95], [2.79, 3.5, 8.54], [5.42, 6.12, 8.75], [8.06, 3.49, 5.16], [0.77, 6.76, 1.92], [14.15, 7.54, 5.45], [2.44, 13.36, 0.52], [13.48, 14.5, 11.39], [3.99, 1.17, 6.11], [1.19, 11.75, 9.89], [0.77, 0.84, 8.14], [6.83, 2.55, 8.41], [6.41, 14.24, 11.14], [8.61, 2.77, 1.63], [5.35, 7.29, 5.02], [5.62, 1.57, 14.31], [9.91, 9.32, 13.3], [8.4, 10.34, 9.99], [9.67, 0.37, 6.7], [4.52, 11.54, 9.29], [8.59, 13.78, 14.45], [2.87, 0.1, 11.52], [7.29, 9.05, 7.45], [0.63, 3.16, 11.55], [1.25, 10.37, 2.83], [13.54, 0.67, 0.6], [5.6, 4.32, 2.71]], "Te": [[10.99, 6.05, 5.84], [7.9, 14.33, 3.48], [8.62, 6.39, 1.3], [1.96, 3.1, 1.44], [2.61, 6.54, 11.72], [11.95, 8.7, 2.51], [10.69, 9.63, 6.36], [4.59, 12.6, 3.75], [12.93, 13.26, 7.39], [6.03, 10.96, 12.89], [11.79, 1.96, 4.38], [8.91, 3.4, 12.42], [4.54, 7.34, 0.44], [2.24, 9.83, 13.24], [8.11, 10.42, 3.09], [11.83, 10.87, 10.39], [13.23, 11.76, 14.13], [10.5, 7.09, 9.64], [2.1, 12.09, 6.21], [12.47, 4.12, 1.2], [11.34, 2.85, 8.58], [2.14, 4.96, 5.14], [4.83, 3.67, 11.35], [0.62, 0.49, 4.31], [6.91, 7.02, 12.14], [13.2, 7.42, 12.99], [11.88, 12.68, 3.43], [6.86, 12.61, 6.96], [2.46, 8.46, 8.01]]}}, "density": {"method": "The volume that VASP's r²SCAN+rVV10 gave after the learned potential's quench.", "known_error": "It was about 4% under the measured density in 32 chalcogenide glasses and films.", "g_per_cm3": 5.31}, "thermal_conductivity": {"method": "Calculated by the harmonic theory of Allen and Feldman, in r²SCAN+rVV10 without spin, by our plane-wave PAW DFT code. That relaxed the cell's atoms again at its volume, to 0.003 eV/Å, and found its force constants by perturbation theory, at 300 eV and Γ. They were interpolated to 4×4×4 wavevectors. The long-ranged forces of the Born charges are left out in this cell, where the filled and empty levels at that k-point, which may be a defect's, lie within 0.5 eV, and the levels there are smeared by 0.05 eV. A mode's diffusivity sums its couplings to the others by the heat flux, and we gave that sum's delta function a Gaussian's standard deviation of 0.33 meV, which is four spacings of the lower half of the modes. The modes have Bose–Einstein statistics, and the structure is frozen at every temperature. Anharmonicity, the long free paths of sound waves, any electrons' heat and a film's interfaces are left out.", "known_error": "It usually reads low, and it failed its check on changes. For about 35 chalcogenide glasses and films at room temperature, it gave a median of about 0.75 of the measured value, and 0.6 to 1.15 for eight in ten. Most bulk selenides read about 0.7, as did Ge₂Sb₂Te₅, the best-measured film, while one laboratory's films and two Te-rich glasses mostly read high. It followed the changes among bulk Ge–Ga–Se glasses, but among like tellurides it did worse than assuming none. Other temperatures are unchecked, and many such glasses soften or crystallise below 600 K.", "at_300_k_w_per_m_k": 0.164, "along_x_y_and_z_at_300_k_w_per_m_k": [0.178, 0.162, 0.151], "by_temperature_w_per_m_k": {"100 K": 0.152, "150 K": 0.159, "200 K": 0.162, "250 K": 0.163, "300 K": 0.164, "400 K": 0.164, "500 K": 0.165, "600 K": 0.165}}, "run_times": ["r²SCAN+rVV10 relaxation, perturbation theory and Allen–Feldman sums in our DFT code (100 atoms): 1,055 s on 16 vCPUs (AMD EPYC)."]}